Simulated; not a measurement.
{"formula": "CdIn2Te2Se2", "space_group": "P1", "property": "Bader charges", "method": {"name": "r²SCAN+rVV10, with Bader's analysis of the density", "program": "our DFT code", "known_error": "In our tests on over 100 crystals, our DFT code's and VASP's mean charges of an element differed by 0.01 e in the median, and by about 0.3 e at most, in perchlorates, where our DFT code's match a calculation with all the electrons."}, "notes": ["A Bader charge is not an oxidation state: in a salt it's usually smaller, and in an alloy it also counts how the atoms share the space.", "Our own script averages the atoms' charges, and gives any maximum of the density on a bond between two like atoms of a non-metal or metalloid to those atoms.", "The values leave out spin–orbit coupling.", "The remaining notes are on the crystal's structure and ground state.", "The gap in r²SCAN+rVV10 is typically 20 to 30% too narrow, by our tests.", "With spin–orbit coupling a gap in r²SCAN+rVV10 is usually too narrow, so it needn't be nearer the real one than the gap without."], "structure": {"cell": {"a": 6.041, "b": 6.134, "c": 7.354, "alpha": 113.79, "beta": 113.86, "gamma": 90.06}, "sites": [["Cd", "1a", 0, 0, 0], ["In", "1a", 0.5021, 0.4724, 0.0065], ["In", "1a", 0.7318, 0.2363, 0.5035], ["Te", "1a", 0.1398, 0.6165, 0.7209], ["Te", "1a", 0.916, 0.8482, 0.2852], ["Se", "1a", 0.3674, 0.3867, 0.2704], ["Se", "1a", 0.5946, 0.0911, 0.7382]], "relaxed_in": "r²SCAN+rVV10", "starting_structure": "a calculated one from the Open Quantum Materials Database"}, "values": {"mean_charges_e": {"Cd": 0.68, "In": 0.97, "Te": -0.53, "Se": -0.77}, "mean_basin_volumes_Å3": {"Cd": 23.2, "In": 22.8, "Te": 42.1, "Se": 35.3}}, "ground_state": {"method": "r²SCAN+rVV10", "program": "our DFT code", "energy_above_hull_meV_per_atom": 9, "magnetic_order": "none"}, "run_times": {"this_property": ["Our DFT code, r²SCAN+rVV10 single point with Bader charges (7 atoms, 180 k-points): 27 s on 16 vCPUs (AMD EPYC)."]}}